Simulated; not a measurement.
{"formula": "LaYH2I4", "space_group": "P-6m2", "property": "electric field gradients and quadrupole couplings", "method": {"name": "r²SCAN+rVV10", "program": "dft", "known_error": "In our tests on 74 crystals, 83 quadrupole couplings of various elements lay typically 10% from the measured ones, and within 25% four times in five, though small ones can be far off."}, "notes": ["The gradients are for atoms at rest. Vzz is the tensor's principal value of largest size. A coupling is the size of eQVzz/h, for the isotope's tabulated quadrupole moment Q (Stone, IAEA, INDC(NDS)-0833, 2021). A site's number counts its element's sites in the structure's order.", "Spin–orbit coupling is left out, which can move the gradients at and beside I. In our tests it moved some heavy elements' by next to nothing, and Bi's in Bi₂Se₃ by over half.", "Our tests had no ²H.", "The remaining notes are on the crystal's structure and ground state.", "The gap of a halide in r²SCAN+rVV10 is typically 25 to 35% too narrow, by our tests."], "structure": {"cell": {"a": 4.101, "c": 15.509}, "sites": [["La", "1a", 0, 0, 0], ["Y", "1b", 0, 0, 0.5], ["H", "1c", "1/3", "2/3", 0], ["H", "1f", "2/3", "1/3", 0.5], ["I", "2h", "1/3", "2/3", 0.3662], ["I", "2i", "2/3", "1/3", 0.1435]], "relaxed_in": "r²SCAN+rVV10", "starting_structure": "a calculated one from the Open Quantum Materials Database"}, "values": {"sites": {"La": {"Vzz_1e21_V_per_m2": 5.74, "asymmetry": 0.0, "isotope": "139La", "quadrupole_coupling_size_MHz": 28.6, "highest_NQR_line_MHz": 6.13}, "Y": {"Vzz_1e21_V_per_m2": 2.66, "asymmetry": 0.0}, "H1": {"Vzz_1e21_V_per_m2": -0.4, "asymmetry": 0.0, "isotope": "2H", "quadrupole_coupling_size_MHz": 0.027, "highest_NQR_line_MHz": 0.021}, "H2": {"Vzz_1e21_V_per_m2": -0.31, "asymmetry": 0.0, "isotope": "2H", "quadrupole_coupling_size_MHz": 0.022, "highest_NQR_line_MHz": 0.016}, "I1": {"Vzz_1e21_V_per_m2": 5.81, "asymmetry": 0.0, "Vzz_axis": "along c", "isotope": "127I", "quadrupole_coupling_size_MHz": 96.7, "highest_NQR_line_MHz": 29.0}, "I2": {"Vzz_1e21_V_per_m2": 9.07, "asymmetry": 0.0, "Vzz_axis": "along c", "isotope": "127I", "quadrupole_coupling_size_MHz": 151, "highest_NQR_line_MHz": 45.3}}}, "ground_state": {"method": "r²SCAN+rVV10", "program": "dft", "energy_above_hull_meV_per_atom": 13, "magnetic_order": "none"}, "notes_on_the_results": {"notes": ["By Löwdin's projections, I1's p orbital along the axis of Vzz holds 1.74 electrons, and the two across it 1.76 each on average; I2's p orbital along the axis of Vzz holds 1.71 electrons, and the two across it 1.75 each on average. These counts move charge from anions to cations, so they compare only between sites with like neighbours, and to about 0.03 electron. In our tests an imbalance of under 0.2 electron followed the gradient poorly."]}, "run_times": {"this_property": ["r²SCAN+rVV10 single point with electric field gradients (8 atoms, 243 k-points): 19 s on 4 vCPUs (Intel Xeon).", "r²SCAN+rVV10 single point (8 atoms, 243 k-points): 21 s on 4 vCPUs (Intel Xeon).", "Together these used 2.7 vCPU-minutes."]}}